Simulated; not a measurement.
{"formula": "CoPtZn2", "space_group": "P4/mmm", "property": "electric field gradients and quadrupole couplings", "method": {"name": "r²SCAN", "program": "dft", "known_error": "These runs use the DFT code's usual PAW data, as the ground state did."}, "notes": ["The gradients are for atoms at rest. Vzz is the tensor's principal value of largest size. A coupling is the size of eQVzz/h, for the isotope's tabulated quadrupole moment Q (Stone, IAEA, INDC(NDS)-0833, 2021).", "Spin–orbit coupling is left out, which can move the gradients at and beside Pt. In our tests it moved some heavy elements' by next to nothing, and Bi's in Bi₂Se₃ by over half.", "We haven't compared a gradient at Pt with measurement, so the known error doesn't cover it.", "The remaining notes are on the crystal's structure and ground state.", "r²SCAN puts the magnetic metals Cr, Fe and Co too low in energy beside many of their compounds, so one that has been made can seem unstable, most of all where that element is among its competing phases.", "r²SCAN can give a metal moments that are too large, or that the real one lacks, and can choose the wrong order."], "caution": "Some of these results are doubtful; see the notes after them.", "structure": {"cell": {"a": 3.845, "c": 3.601}, "sites": [["Co", "1a", 0, 0, 0], ["Pt", "1c", 0.5, 0.5, 0], ["Zn", "2e", 0, 0.5, 0.5]], "relaxed_in": "r²SCAN", "starting_structure": "a calculated one from the Alexandria database"}, "values": {"sites": {"Co": {"Vzz_1e21_V_per_m2": -3.92, "asymmetry": 0.12, "isotope": "59Co", "quadrupole_coupling_size_MHz": 39.8, "highest_NQR_line_MHz": 8.51}, "Pt": {"Vzz_1e21_V_per_m2": 15.8, "asymmetry": 0.06, "Vzz_axis": "along c"}, "Zn": {"Vzz_1e21_V_per_m2": -2.74, "asymmetry": 0.74, "isotope": "67Zn", "quadrupole_coupling_size_MHz": 8.08, "highest_NQR_line_MHz": 2.23}}}, "ground_state": {"method": "r²SCAN", "program": "dft", "energy_above_hull_meV_per_atom": 74, "magnetic_order": "antiferromagnetic"}, "notes_on_the_results": {"notes": ["By Löwdin's projections in the DFT code, Pt's d orbitals hold 9.33 electrons, and dxy + dx²−y² − (dxz + dyz)/2 − dz² is −0.04, with z along the axis of Vzz. These counts move charge from anions to cations, so they compare only between sites with like neighbours, and to about 0.03 electron. A positive imbalance makes Vzz more positive, but uneven p orbitals, which aren't counted, often outweigh it.", "The gradient at Pt is what is left of large parts that cancel.", "At Co and Zn, a coarser mesh of k-points may change the gradient by up to a quarter, or by 0.04 × 10²¹ V/m² where it is small.", "The gradients are those of the magnetic state, whose order, uneven filling of the orbitals or slight distortion can give a site a gradient or an asymmetry that the structure's symmetry forbids. Where it makes a site's atoms differ, the largest is given. Vzz runs from −2.74 to −2.62 at Zn. An NQR line leaves out the hyperfine field of that order, which would split it.", "The remaining notes are on the crystal's structure and ground state.", "Another structure of this formula, one built by analogy with a form of RhPtZn₂, in space group Fm-3m, lies 13 meV per atom below the crystal."]}, "run_times": {"this_property": ["r²SCAN single point with electric field gradients (8 atoms, 3,762 k-points, spin-polarised): 59 s on 16 vCPUs (Intel Xeon).", "r²SCAN single point with electric field gradients on a coarser k-mesh as a check (8 atoms, 1,716 k-points, spin-polarised): 34 s on 16 vCPUs (Intel Xeon).", "r²SCAN single point (8 atoms, 1,872 k-points, spin-polarised): 61 s on 16 vCPUs (Intel Xeon).", "Together these used 41 vCPU-minutes."]}}